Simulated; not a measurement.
{"series": "Al(CH3CH(CH2)CH3)F2* (CH3CH(CH2)CH3 is isobutyl, C4H9), on the clean faces of conductors", "what_changes": "the face", "about": "These values are gathered from the members' own records, and the series may have further members that aren't given here. A pair of members is compared in the methods that have both. The methods disagree on it if two put it in opposite orders, each by more than any stated margin, and it's otherwise too close to tell if one is within that margin. Signs are counted likewise. A percentage is null where the mean size is within the margin. Agreement between methods doesn't show that they're right.", "quantities": [{"quantity": "the energy of Al(CH3CH(CH2)CH3)F2(g) → Al(CH3CH(CH2)CH3)F2*, in eV", "methods_and_checks": ["Plane-wave PAW DFT. rev-vdW-DF2 made the structures and vibrations, from starts that learned potentials proposed, and r²SCAN+rVV10, optB88-vdW and RPBE are single points on those structures. optB88-vdW is close kin to rev-vdW-DF2, so their agreement shows little, and RPBE has no dispersion, so it binds large fragments too weakly. A star marks what is adsorbed. Each fragment is alone in its cell on a clean face, where a film that grows is crowded and rough. Energies are electronic, with no zero-point energy unless they say so. Against 9 binding energies of H, O and small molecules on Ru, Rh and Ir, derived from measurements, the mean absolute error was 0.33 eV (29% of the mean size) in rev-vdW-DF2, 0.49 (43%) in r²SCAN+rVV10, 0.33 (29%) in optB88-vdW and 0.29 (25%) in RPBE. In rev-vdW-DF2, all of them were too strong. RPBE's error is mostly that of NH₃ and two alkanes, which it binds too weakly or not at all. In rev-vdW-DF2, 7 differences between them of over 0.2 eV (0.61 on average) were 25% off, and 100% had the right sign. So rev-vdW-DF2 missed our pass mark (0.2 eV and 25%, with differences under 50% off and 85% right in sign). Trends between faces are barely tested. No measured case had a halogen, a precursor or a large ligand, or was on Mo or a compound. In all 26 whole reactions that were checked against tabulated enthalpies (of metal halides, carbonyls and RuO₄), all four methods put the way from the gaseous precursor to the film too far uphill, by a mean 1.6 to 1.9 eV a molecule (47% to 57% of the mean size). Their spread doesn't show this error, and how it's shared among the steps is unknown."], "members": [{"member": "Al₃Ta(110)", "rev-vdW-DF2": -2.26, "r²SCAN+rVV10": -2.54, "optB88-vdW": -2.31, "RPBE": -1.3}, {"member": "Al₃Ti(110)", "rev-vdW-DF2": -1.99, "r²SCAN+rVV10": -2.22, "optB88-vdW": -2.05, "RPBE": -1.07}, {"member": "CoAl(110)", "rev-vdW-DF2": -1.9, "r²SCAN+rVV10": -2.06, "optB88-vdW": -2.01, "RPBE": -0.73}, {"member": "D0₂₃-ZrAl₃(110)", "rev-vdW-DF2": -2.16, "r²SCAN+rVV10": -2.41, "optB88-vdW": -2.2, "RPBE": -1.26}, {"member": "IrAl(110)", "rev-vdW-DF2": -2.21, "r²SCAN+rVV10": -2.49, "optB88-vdW": -2.35, "RPBE": -1.18}, {"member": "NiAl(100)", "rev-vdW-DF2": -2.64, "r²SCAN+rVV10": -3.0, "optB88-vdW": -2.75, "RPBE": -1.75}, {"member": "NiAl(110)", "rev-vdW-DF2": -1.9, "r²SCAN+rVV10": -2.19, "optB88-vdW": -2.01, "RPBE": -0.88}, {"member": "Ni₂Al₃(10-11)", "rev-vdW-DF2": -2.44, "r²SCAN+rVV10": -2.68, "optB88-vdW": -2.59, "RPBE": -1.66}, {"member": "RhAl(110)", "rev-vdW-DF2": -2.01, "r²SCAN+rVV10": -2.28, "optB88-vdW": -2.14, "RPBE": -1.0}, {"member": "RuAl(100)", "rev-vdW-DF2": -2.58, "r²SCAN+rVV10": -2.87, "optB88-vdW": -2.69, "RPBE": -1.61}, {"member": "RuAl(110)", "rev-vdW-DF2": -1.9, "r²SCAN+rVV10": -2.21, "optB88-vdW": -1.9, "RPBE": -0.63}, {"member": "γ-TiAl(110)", "rev-vdW-DF2": -2.04, "r²SCAN+rVV10": -2.3, "optB88-vdW": -2.1, "RPBE": -1.16}], "agreement": {"margin": 0.05, "all methods but RPBE": {"on_each_member's_sign": {"agree": 12, "disagree": 0}, "on_each_pair's_order": {"agree": 55, "disagree": 1, "too_close_to_tell": 10}}, "all methods": {"on_each_member's_sign": {"agree": 12, "disagree": 0}, "on_each_pair's_order": {"agree": 52, "disagree": 3, "too_close_to_tell": 11}}, "r²SCAN+rVV10 against rev-vdW-DF2": {"on_each_member's_sign": {"agree": 12, "disagree": 0}, "on_each_pair's_order": {"agree": 56, "disagree": 0, "too_close_to_tell": 10}, "mean_difference": -0.268, "mean_absolute_difference_as_percent_of_the_mean_size": 12.4, "mean_absolute_difference_in_changes_between_members_as_percent_of_their_mean_size": 17.6}, "optB88-vdW against rev-vdW-DF2": {"on_each_member's_sign": {"agree": 12, "disagree": 0}, "on_each_pair's_order": {"agree": 56, "disagree": 0, "too_close_to_tell": 10}, "mean_difference": -0.0892, "mean_absolute_difference_as_percent_of_the_mean_size": 4.1, "mean_absolute_difference_in_changes_between_members_as_percent_of_their_mean_size": 17.5}, "RPBE against rev-vdW-DF2": {"on_each_member's_sign": {"agree": 12, "disagree": 0}, "on_each_pair's_order": {"agree": 55, "disagree": 0, "too_close_to_tell": 11}, "mean_difference": 0.983, "mean_absolute_difference_as_percent_of_the_mean_size": 45.3, "mean_absolute_difference_in_changes_between_members_as_percent_of_their_mean_size": 49.0}}}]}